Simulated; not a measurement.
{"material": "amorphous SiO₂/largely crystalline HfO₂ with an oxide layer of 50% Ag and 50% Sr, at 10.9×10¹⁴ cations/cm²", "family": "thinner and thicker dipole layers between amorphous silica and largely crystalline hafnia", "design": {"dopant": "Ag", "codopant": "Sr", "share": 50, "cations": 12}, "added_cations_1e14_per_cm2": {"Ag": 5.44, "Sr": 5.44}, "method": "Learned potentials made this structure. NEP89 quenched the two films, and PET-MAD relaxed them, and then, with every mass set to 25 u, melted the middle of the stack at 5000 K, held it at 3200 K for 4.5 ps, cooled it to 1400 K in 9 ps and then to 100 K, and relaxed it. r²SCAN at 500 eV (PAW, Γ point, dipole correction) then relaxed it for up to 12 steps, towards 0.12 eV/Å. Atoms tagged 0 stayed where the potentials put them, and those tagged 2 moved as one body. The undoped stacks' and crystalline oxides' values were calculated beforehand in the DFT code, with the same PAW files. A threshold shift is the vacuum step of a blank, which is the same stack with a layer of HfO₂, less this stack's. The blank's layer has as many cations as this one. What HSE06 adds to the blank is taken from a blank with eight. No cell was tested for whether bonds still join the silica to the hafnia.", "check_against_measurements": "At this dose the method failed its check. With La, Al and Y, mean shifts from the blank were 0.37 V off, where predicting no shift gives 0.29, though the three came out in the measured order. From the stack with no layer, which wasn't the check's zero, they were 0.20 V off. The measured values were interpolated or scaled from other doses, and the other elements and quantities are unchecked at this one. No measured shift was compared for Ag. Measured with Sr alone, in other stacks: the most negative of five caps of unknown dose (Kirsch et al., Applied Physics Letters, 2008), whose shifts were 0.25 to 0.6 V in size (Sivasubramani et al., VLSI Symposium 2007).", "limits": "There is no silicon channel, gate metal or fixed charge, and the layer was put at the interface by hand. The potentials have no explicit long-range electrostatics. PET-MAD's energies favour large dipoles more than r²SCAN's do, so it probably exaggerates differences between layers. The slab's free faces can set its gap. The melt's height is fixed by an assumed volume for each oxide, which the added thickness mostly repeats.", "note": "This is one small glass. Its step scatters from glass to glass by 0.6 to 1.2 V, depending on the layer, so only the mean of many is a prediction. A state's shares are as the DFT code divides it among the atoms, and another division would give other shares.", "zero_of_the_shifts": "The blank only adds HfO₂ to HfO₂, which should shift nothing, yet its vacuum step lies 0.41 ± 0.05 V from that of the stack with no layer, for an unknown cause. So the zero of these shifts is unsure by about that much, and those from the blank were mostly more negative than the measured ones.", "threshold_shift_of_all_cells_V": {"mean": -1.502, "standard_error": 0.084, "cells": 121, "mean_from_the_stack_with_no_layer": -1.075}, "r2SCAN": {"vacuum_step_hafnia_less_silica_eV": 0.11, "slab_gap_eV": 2.095, "highest_filled_state_shares": {"Si": 0.0, "O": 0.49, "Hf": 0.03, "Sr": 0.01, "Ag": 0.47}, "lowest_empty_state_shares": {"Si": 0.05, "O": 0.42, "Hf": 0.0, "Sr": 0.09, "Ag": 0.43}, "threshold_shift_V": -1.538, "largest_force_left_eV_per_angstrom": 0.188, "dopants": {"Ag": {"effective_coordination_number": 3.29, "oxygen_bond_angstrom": 2.297, "share_of_its_oxygens_on_Si": 0.61, "share_of_its_oxygens_on_Hf": 0.39}, "Sr": {"effective_coordination_number": 4.72, "oxygen_bond_angstrom": 2.523, "share_of_its_oxygens_on_Si": 0.6, "share_of_its_oxygens_on_Hf": 0.56}}, "Si_O_Si_bridges": 41, "oxygens_on_one_Si": 14, "O_O_bonds": 0}, "structure_from_the_learned_potentials": {"cell_angstrom": [10.5, 10.5, 30.0], "elements": "Si Si O O O Si O Si Si O O Si O O Si O O O O O O Si O O Si Si Si Si O O O Si O O O O Si O Si O O O O O Si O O O Si O O Si O Si O O Si O O O Si O Si O O O O O Si O Si O O O O Hf O Hf O Hf O O Hf O Hf Hf O O Hf O O O Hf O Hf O Hf O O O Hf O Hf O Hf Hf O Hf O O O O O O O O O O O O Hf O O O O Hf Hf O O Hf O O O Hf Hf Hf O Hf O O Hf O O O O Sr Ag Sr O O O Ag Ag O Sr O Sr O Ag Ag Ag Sr O O Sr", "tags": "011011000100011110110110101111011001110111111100100100111010000011000100212111112222122221121212211111221112212111212121221212121222212221112211111111111111111111111", "positions_angstrom": [[5.265, 9.789, 6.228], [7.568, 5.746, 9.285], [7.741, 8.307, 11.875], [4.364, 3.748, 6.633], [8.647, 5.199, 10.407], [1.381, 3.076, 12.354], [2.082, 4.79, 7.284], [4.171, 7.804, 8.242], [0.012, 1.104, 6.955], [4.322, 1.665, 11.74], [4.382, 6.175, 7.961], [0.307, 8.926, 5.964], [2.952, 1.602, 7.438], [1.688, 1.472, 11.974], [9.152, 8.939, 11.29], [7.114, 3.275, 15.32], [6.786, 5.924, 12.74], [5.263, 8.869, 7.606], [0.191, 3.667, 11.369], [8.885, 0.016, 11.303], [6.665, 4.502, 8.754], [3.714, 8.253, 11.396], [1.808, 2.929, 9.172], [0.81, 10.486, 6.067], [7.432, 8.61, 16.306], [8.231, 9.89, 6.2], [0.883, 7.048, 12.049], [6.623, 7.108, 11.727], [2.835, 3.826, 12.074], [3.421, 9.758, 11.954], [0.596, 0.721, 8.453], [5.517, 3.458, 14.998], [9.378, 1.988, 14.958], [3.448, 6.298, 5.592], [4.139, 8.991, 5.302], [7.272, 7.417, 15.215], [3.022, 0.737, 11.44], [7.123, 2.444, 10.492], [2.056, 1.378, 8.771], [2.508, 7.359, 11.957], [9.219, 8.385, 9.753], [8.817, 8.308, 17.168], [6.605, 6.779, 10.109], [4.696, 2.162, 15.489], [10.246, 4.852, 10.341], [5.286, 3.533, 13.329], [1.498, 8.148, 5.172], [10.365, 4.466, 8.76], [8.73, 3.177, 15.811], [6.758, 9.815, 5.542], [2.825, 8.132, 7.383], [6.073, 3.326, 9.69], [8.307, 6.558, 8.053], [2.994, 7.885, 5.775], [3.956, 8.172, 9.794], [2.881, 0.52, 9.833], [4.37, 3.297, 12.027], [8.932, 0.849, 6.592], [7.522, 10.156, 15.845], [9.318, 9.075, 5.274], [3.603, 5.219, 6.853], [0.397, 2.699, 6.845], [4.455, 2.186, 7.24], [5.073, 0.924, 6.403], [5.007, 4.004, 10.716], [0.581, 6.191, 10.673], [5.297, 2.321, 8.639], [10.45, 8.149, 7.382], [1.056, 3.74, 7.953], [5.14, 7.837, 12.078], [9.045, 8.014, 8.211], [8.076, 9.159, 7.633], [2.045, 5.617, 24.768], [3.503, 2.007, 19.449], [9.041, 5.616, 24.764], [9.037, 8.359, 19.32], [9.067, 7.006, 20.935], [3.861, 6.021, 20.722], [0.094, 4.555, 19.084], [7.217, 0.547, 20.67], [9.034, 2.807, 24.824], [2.04, 0.366, 24.774], [0.292, 1.658, 24.402], [0.296, 0.404, 22.818], [9.003, 3.153, 19.435], [9.047, 9.496, 23.304], [9.046, 0.368, 24.776], [0.291, 3.131, 23.016], [3.793, 6.906, 24.4], [5.968, 8.47, 17.095], [5.088, 4.962, 15.501], [5.542, 8.056, 24.827], [7.357, 5.865, 20.735], [5.538, 0.366, 24.76], [3.876, 5.165, 17.357], [7.3, 0.399, 22.818], [2.044, 4.244, 23.297], [7.363, 4.425, 19.289], [0.505, 2.003, 19.419], [3.735, 4.522, 19.41], [5.512, 3.225, 19.605], [5.586, 4.525, 21.184], [9.038, 4.242, 23.298], [7.279, 5.653, 22.818], [0.308, 5.917, 20.651], [3.915, 0.398, 20.629], [2.933, 6.472, 16.099], [5.536, 4.246, 23.301], [2.045, 2.808, 24.825], [9.06, 4.456, 21.17], [2.043, 8.058, 24.826], [0.204, 7.214, 18.987], [2.019, 10.185, 21.08], [5.499, 1.682, 21.014], [7.297, 8.377, 23.015], [8.946, 1.695, 20.833], [5.538, 5.614, 24.779], [9.014, 9.659, 21.138], [3.781, 0.397, 22.813], [10.355, 9.922, 18.933], [5.544, 9.488, 23.297], [5.535, 2.806, 24.825], [2.124, 6.933, 20.783], [3.794, 8.373, 23.007], [5.579, 7.072, 20.881], [3.788, 1.657, 24.394], [1.954, 3.389, 19.314], [3.79, 3.121, 22.999], [5.56, 9.654, 21.126], [7.292, 6.906, 24.402], [0.296, 8.377, 23.005], [0.297, 5.654, 22.813], [7.285, 3.126, 23.006], [0.122, 0.423, 20.633], [0.296, 6.91, 24.396], [2.044, 9.494, 23.299], [3.797, 5.65, 22.816], [5.643, 8.347, 19.208], [5.367, 3.772, 17.668], [0.481, 6.288, 13.366], [7.288, 1.66, 24.396], [9.048, 8.056, 24.828], [1.86, 4.347, 21.129], [4.338, 6.774, 18.62], [8.907, 2.688, 17.373], [9.63, 0.318, 16.789], [2.151, 8.574, 19.102], [5.758, 0.719, 17.163], [7.278, 9.699, 19.134], [2.187, 4.081, 17.415], [7.055, 1.893, 19.09], [2.672, 2.586, 15.074], [7.757, 3.762, 12.469], [0.033, 8.456, 11.969], [6.837, 0.204, 10.096], [9.205, 4.724, 15.827], [4.92, 7.214, 14.703], [7.362, 7.068, 19.044], [2.124, 5.233, 14.498], [8.801, 6.148, 13.94], [9.059, 1.168, 13.088], [7.193, 5.547, 17.065], [1.037, 3.239, 13.887], [4.189, 9.8, 18.929], [0.5, 5.976, 16.956]]}, "structure_after_r2SCAN": {"cell_angstrom": [10.5, 10.5, 30.0], "elements": "Si Si O O O Si O Si Si O O Si O O Si O O O O O O Si O O Si Si Si Si O O O Si O O O O Si O Si O O O O O Si O O O Si O O Si O Si O O Si O O O Si O Si O O O O O Si O Si O O O O Hf O Hf O Hf O O Hf O Hf Hf O O Hf O O O Hf O Hf O Hf O O O Hf O Hf O Hf Hf O Hf O O O O O O O O O O O O Hf O O O O Hf Hf O O Hf O O O Hf Hf Hf O Hf O O Hf O O O O Sr Ag Sr O O O Ag Ag O Sr O Sr O Ag Ag Ag Sr O O Sr", "tags": "011011000100011110110110101111011001110111111100100100111010000011000100212111112222122221121212211111221112212111212121221212121222212221112211111111111111111111111", "positions_angstrom": [[5.265, 9.789, 6.228], [7.553, 5.76, 9.273], [7.694, 8.367, 11.854], [4.364, 3.748, 6.633], [8.636, 5.229, 10.392], [1.246, 2.938, 12.262], [2.082, 4.79, 7.284], [4.171, 7.804, 8.242], [0.012, 1.104, 6.955], [4.246, 1.67, 11.755], [4.382, 6.175, 7.961], [0.307, 8.926, 5.964], [2.952, 1.602, 7.438], [1.613, 1.364, 11.85], [9.154, 8.941, 11.257], [6.818, 2.912, 15.157], [6.844, 5.869, 12.627], [5.263, 8.869, 7.606], [0.071, 3.574, 11.304], [8.955, 0.021, 11.4], [6.665, 4.502, 8.754], [3.694, 8.191, 11.404], [1.812, 2.928, 9.176], [0.81, 10.486, 6.067], [6.94, 8.285, 16.283], [8.231, 9.89, 6.2], [0.839, 7.012, 12.104], [6.617, 7.105, 11.701], [2.658, 3.766, 12.037], [3.46, 9.733, 11.922], [0.596, 0.721, 8.453], [5.226, 3.197, 14.88], [9.214, 1.716, 15.114], [3.448, 6.298, 5.592], [4.139, 8.991, 5.302], [6.852, 7.131, 15.136], [2.994, 0.683, 11.388], [6.974, 2.503, 10.672], [2.056, 1.378, 8.771], [2.482, 7.344, 12.052], [9.263, 8.345, 9.758], [8.252, 7.897, 17.203], [6.59, 6.803, 10.081], [4.392, 1.842, 15.074], [10.212, 4.831, 10.334], [5.076, 3.647, 13.267], [1.498, 8.148, 5.172], [10.365, 4.466, 8.76], [8.364, 2.88, 15.829], [6.758, 9.815, 5.542], [2.825, 8.132, 7.383], [6.018, 3.328, 9.694], [8.307, 6.558, 8.053], [2.994, 7.885, 5.775], [3.88, 8.096, 9.804], [2.906, 0.49, 9.79], [4.214, 3.331, 11.948], [8.932, 0.849, 6.592], [7.071, 9.84, 15.85], [9.318, 9.075, 5.274], [3.603, 5.219, 6.853], [0.397, 2.699, 6.845], [4.455, 2.186, 7.24], [5.073, 0.924, 6.403], [4.841, 4.012, 10.627], [0.606, 6.108, 10.753], [5.297, 2.321, 8.639], [10.45, 8.149, 7.382], [1.056, 3.74, 7.953], [5.127, 7.802, 12.081], [9.045, 8.014, 8.211], [8.076, 9.159, 7.633], [1.402, 5.105, 24.776], [2.767, 1.498, 19.553], [8.398, 5.104, 24.772], [8.434, 7.915, 19.379], [8.448, 6.518, 20.96], [3.285, 5.515, 20.75], [-0.515, 4.118, 19.091], [6.605, 0.06, 20.694], [8.391, 2.295, 24.832], [1.397, -0.146, 24.782], [-0.351, 1.146, 24.41], [-0.347, -0.108, 22.826], [8.358, 2.697, 19.49], [8.404, 8.984, 23.312], [8.403, -0.144, 24.784], [-0.352, 2.619, 23.024], [3.15, 6.394, 24.408], [5.448, 8.086, 17.007], [4.835, 4.589, 15.67], [4.9, 7.544, 24.835], [6.716, 5.402, 20.743], [4.895, -0.146, 24.768], [3.406, 4.609, 17.357], [6.658, -0.113, 22.826], [1.401, 3.732, 23.305], [6.67, 3.992, 19.254], [-0.17, 1.55, 19.402], [3.131, 4.042, 19.39], [4.886, 2.712, 19.636], [4.944, 4.043, 21.198], [8.395, 3.73, 23.306], [6.636, 5.141, 22.826], [-0.303, 5.444, 20.677], [3.261, -0.128, 20.638], [2.501, 5.971, 16.118], [4.893, 3.734, 23.309], [1.402, 2.296, 24.833], [8.395, 3.969, 21.158], [1.4, 7.546, 24.834], [-0.404, 6.772, 19.032], [1.376, 9.667, 21.096], [4.862, 1.182, 20.981], [6.654, 7.865, 23.023], [8.327, 1.226, 20.887], [4.895, 5.102, 24.787], [8.394, 9.186, 21.148], [3.138, -0.115, 22.821], [9.762, 9.467, 18.982], [4.901, 8.976, 23.305], [4.892, 2.294, 24.833], [1.542, 6.409, 20.75], [3.151, 7.861, 23.015], [4.951, 6.616, 20.868], [3.145, 1.145, 24.402], [1.316, 2.917, 19.328], [3.147, 2.609, 23.007], [4.94, 9.167, 21.114], [6.649, 6.394, 24.41], [-0.347, 7.865, 23.013], [-0.346, 5.142, 22.821], [6.642, 2.614, 23.014], [-0.499, -0.024, 20.668], [-0.347, 6.398, 24.404], [1.402, 8.982, 23.307], [3.154, 5.138, 22.824], [5.048, 7.901, 19.171], [4.607, 2.916, 17.642], [0.379, 6.308, 13.439], [6.646, 1.148, 24.404], [8.405, 7.544, 24.836], [1.227, 3.835, 21.138], [3.965, 6.199, 18.517], [8.275, 2.373, 17.38], [9.139, -0.004, 16.923], [1.537, 8.099, 19.041], [5.312, 0.538, 17.052], [6.676, 9.251, 19.135], [1.614, 3.584, 17.399], [6.513, 1.453, 19.142], [2.246, 2.308, 15.506], [7.746, 3.793, 12.493], [0.013, 8.424, 11.972], [6.594, 0.396, 11.676], [8.825, 4.426, 15.827], [4.458, 6.862, 14.83], [6.781, 6.643, 19.074], [1.718, 4.808, 14.525], [8.709, 6.241, 14.078], [9.298, 1.14, 13.164], [6.84, 5.286, 17.09], [0.809, 2.935, 13.774], [3.536, 9.283, 18.921], [0.076, 5.59, 17.022]]}, "run_times": ["melt and quench of 2 cells with the learned potential PET-MAD, 64 runs (165 atoms): 2,866 to 7,043 s each on 4 vCPUs (AMD EPYC, Intel Xeon).", "r²SCAN relaxation, 124 runs (165 atoms): 115 to 1,288 s each on 16 vCPUs (AMD EPYC, Intel Xeon).", "HSE06 single point, 4 runs (165 atoms): 513 to 999 s each on 16 vCPUs (AMD EPYC, Intel Xeon)."]}